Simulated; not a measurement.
{"formula": "Ca2NiAsO6", "space_group": "P2_1/m", "property": "relaxed structure and formation energy", "method": {"name": "r²SCAN+U (U = 2.4 eV on Ni)", "program": "dft", "known_error": "On oxides and halides with a U in our tests, it missed measured formation enthalpies by 0.03 eV per atom and volumes by 1% on average. Its competing phases and elements may have used any of our builds. Put on one zero, their energies agreed within 0.13 meV per atom in nine of ten, but about one magnetic run in fifty ended in another state."}, "notes": ["A learned potential took the relaxation's first steps, and DFT finished it. No distortion of lower symmetry was looked for, except any that an order of spins or orbitals brings, so the crystal may be unstable against one.", "The hull is built from a list of measured and predicted phases of these elements, in the same method. Most of those were relaxed by a learned potential and then loosely by DFT, which in a few left the potential's cell as it was.", "The energies of the metals with a U, and of O₂, F₂ and Cl₂, each have a shift that is fitted to measured formation enthalpies.", "A label such as Ca1 counts that element's sites, in the structure's order.", "The formation energy is relative to fcc Ca, Ni's fitted energy, black As (not its usual form) and O₂'s fitted energy.", "Our list of phases has no other structure of this formula, so none was compared.", "Its gap is called direct or indirect in the zone of the magnetic cell, which is twice as large as the crystal's primitive cell and folds its bands.", "In our tests on oxides, the gap in r²SCAN with a U missed measured ones by 0.5 eV on average, and was about as often too wide as too narrow.", "r²SCAN+U can choose the wrong magnetic order, or give one to a crystal that really has none."], "caution": "Some of these results are doubtful; see the notes after them.", "structure": {"cell": {"a": 5.29, "b": 7.393, "c": 5.397, "beta": 87.91}, "sites": [["Ca", "2e", 0.0108, 0.25, 0.5564], ["Ca", "2e", 0.4919, 0.25, 0.0428], ["Ni", "2a", 0, 0, 0], ["As", "2d", 0.5, 0, 0.5], ["O", "2e", 0.5824, 0.25, 0.4826], ["O", "2e", 0.9258, 0.25, 0.9848], ["O", "4f", 0.2303, 0.0366, 0.3122], ["O", "4f", 0.3052, 0.0393, 0.7842]], "relaxed_in": "r²SCAN+U (U = 2.4 eV on Ni)", "before_relaxation": {"source": "a calculated one from the Open Quantum Materials Database", "space_group": "P2_1/m", "cell": {"a": 5.312, "b": 7.446, "c": 5.388, "beta": 90.54}, "sites": [["Ca", "2e", 0.0135, 0.25, 0.5553], ["Ca", "2e", 0.4948, 0.25, 0.0425], ["Ni", "2a", 0, 0, 0], ["As", "2d", 0.5, 0, 0.5], ["O", "2e", 0.5861, 0.25, 0.4777], ["O", "2e", 0.9243, 0.25, 0.9794], ["O", "4f", 0.2181, 0.0392, 0.3069], ["O", "4f", 0.3124, 0.0399, 0.7775]]}}, "values": {"formation_energy_eV_per_atom": -2.142, "energy_above_hull_meV_per_atom": 134, "band_gap_eV": 0.28, "gap_is_direct": false, "least_direct_gap_eV": 0.32, "density_g_per_cm3": 4.88, "volume_Å3_per_atom": 10.55, "magnetic_order": "antiferromagnetic", "kind_of_order_is_decided_in_this_method": true, "net_moment_μB_per_formula_unit": 0.0, "dimensions_of_bonding": 3, "is_polar": false, "nearest_neighbours_Å": {"As–O": 1.8, "Ni–O": 1.89, "Ca–O": 2.31}, "neighbours": {"Ca1 and Ca2": "8 O at 2.31 to 2.58 Å [more O from 3.02 Å]", "Ni": "6 O (2 at 1.89, 2 at 1.98 and 2 at 2.13 Å) [NiO₆ octahedron, uneven bonds]", "As": "6 O (2 at 1.80, 2 at 1.84 and 2 at 1.90 Å) [AsO₆ octahedron]", "O1": "2 As at 1.90 Å (153° apart) and 2 Ca at 2.32 and 2.44 Å", "O2": "2 Ni at 1.89 Å (155° apart) and 2 Ca at 2.31 and 2.34 Å", "O3 and O4": "1 As at 1.80 to 1.84 Å, 1 Ni at 1.98 to 2.13 Å and 3 Ca at 2.33 to 2.58 Å"}, "shortest_distances_of_other_pairs_Å": {"Ca–Ni": 3.02, "Ca–Ca": 3.69, "Ni–Ni": 3.7}, "lowest_mixture_of_other_formulas": [{"formula": "Ca5(AsO4)3(O2)", "space_group": "P6_3/m", "share_of_atoms": 0.55, "formation_energy_eV_per_atom": -2.465, "structure_is_from": "the Materials Project"}, {"formula": "Ca3(AsO4)2", "space_group": "R3", "share_of_atoms": 0.163, "formation_energy_eV_per_atom": -2.587, "structure_is_from": "the Materials Project"}, {"formula": "NiO", "space_group": "Fm-3m", "share_of_atoms": 0.15, "formation_energy_eV_per_atom": -1.234, "structure_is_from": "the Materials Project"}, {"formula": "Ca3Ni2O6", "space_group": "R-3c", "share_of_atoms": 0.138, "formation_energy_eV_per_atom": -2.285, "structure_is_by_analogy": true}], "energy_above_that_mixture_meV_per_atom": 134}, "notes_on_the_results": {"notes": ["Through its 8 O, Ca1 shares faces with 2 Ni, edges with 4 Ca and 4 As, and corners with 6 Ca and 2 Ni. Through its 8 O, Ca2 shares faces with 2 As, edges with 4 Ca and 4 Ni, and corners with 6 Ca and 2 As. Through its 6 O, Ni shares faces with 2 Ca, edges with 4 Ca, and corners with 2 Ca, 2 Ni (Ni–O–Ni 155°) and 4 As. Through its 6 O, As shares faces with 2 Ca, edges with 4 Ca, and corners with 2 Ca, 4 Ni and 2 As (As–O–As 153°).", "Occupations of the d shells' natural orbitals, out of 1 for each spin, with U = 2.4 eV on Ni: Ni, majority 1.00 × 2, 0.99, 0.98, 0.74 and minority 1.00 × 3, 0.28, 0.17.", "The electrons with a U may settle in several states, and this is the lowest that a search found in this cell."]}, "run_times": {"relaxation_and_ground_state": ["The learned potential PET-OMat, first guess at the structure, which DFT may not use (20 atoms): 11 s on 4 vCPUs (AMD EPYC).", "r²SCAN+U single point, 3 runs (20 atoms): from 21 s (96 k-points, light settings) to 25 s (45 k-points, spin-polarised) on 4 vCPUs (AMD EPYC), summing to 69 s.", "r²SCAN+U single point, 21 runs (spin-polarised): from 11 s (20 atoms, 96 k-points, light settings) to 41 s (40 atoms, 96 k-points) on 16 vCPUs (AMD EPYC), summing to 7.3 min.", "r²SCAN+U search for the lowest filling of the orbitals, 2 runs (spin-polarised, light settings): 21 s (20 atoms, 12 k-points) and 56 s (40 atoms, 8 k-points) on 4 vCPUs (AMD EPYC).", "r²SCAN+U relaxation (20 atoms, 200 k-points, spin-polarised, 9 steps): 57 s on 16 vCPUs (AMD EPYC).", "r²SCAN+U single point with band energies, 3 runs (40 atoms, 96 k-points, spin-polarised): from 44 s (bands at 10 k-points) to 89 s (bands at 115 k-points) on 16 vCPUs (AMD EPYC), summing to 3.6 min.", "Together these used 3.3 vCPU-hours."]}}